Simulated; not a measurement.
{"material": "amorphous HfO₂ on SiGe₃", "family": "amorphous insulators on silicon, germanium and other cubic channels", "design": {"channel": "SiGe3", "host": "Hf", "guest": null, "share": 0.4, "nitrogen": 0}, "what": "one periodic stack of amorphous HfO₂ and SiGe₃(001), with two interfaces", "formula": "Hf39Ge64O94Si24", "method": "A stack is periodic, with two abrupt interfaces on SiGe₃(001), and has no native oxide, interlayer, hydrogen or fixed charge. The insulator has just enough extra anions to take the electrons of the faces' cut bonds. The channel is an unstrained, ordered cell of eight atoms, and not a random alloy. The insulator was melted and quenched between the faces by the learned potential PET-MAD, with every mass set to 25 u, under restraints that keep the channel whole, its back bonds free of anions, the anions apart and the film unpolarised. Then r²SCAN relaxed it for up to about eight steps at one k-point, with the channel's inner planes held, and lined up the two sides by the potentials at their atoms. The insulator's edges are medians over 6 cells of the glass alone, which PET-MAD quenched and r²SCAN relaxed. They are from PBE0 with 1/ε∞ of exact exchange, in one snapshot of PET-MAD's zero-point and 300 K vibrations. The channel's edges are HSE06's at r²SCAN's lattice, with the valence edge raised as spin–orbit coupling raises r²SCAN's. The code is our DFT code, but for the channel's lattice and spin–orbit shift and the glass's ε∞, which are VASP's.", "check_against_measurements": {"summary": "This method failed its check, against internal photoemission from one group on 12 channels and photoemission from seven groups on silicon. Between channels, a change in the insulator's conduction edge over the channel's valence edge was 0.68 eV off (root mean square), where 0.5 was allowed and predicting no change gives 0.70. A change of insulator was 0.69 eV off for electrons, against 0.64, and 0.87 for holes, against 0.92. Without silica, both were about twice as far off as predicting no change. Against internal photoemission, the conduction edges of insulators other than silica lay 0.5 eV too low on silicon, on average, and 0.5 eV too high on germanium. Barriers for holes were 0.7 eV too high on average, and Al₂O₃'s and HfO₂'s on silicon 0.9 to 2.3 eV too high. Nine of the alloy channels weren't compared, SiGe among them. The channel's gap, which the barrier for electrons subtracts, is unchecked, as are the density, the permittivity and the bonds.", "properties": {}}, "caveats": ["The potential feels no long-range field, and it sets where the ions near the interface end up, and so the interface's dipole. Melting eight pairs again in r²SCAN moved their mean barriers by up to 0.7 eV, and the standard errors leave that out.", "A stack has a gap if r²SCAN gives it over 0.3 eV at its one k-point. The others are averaged in, and the mean is unsound if they are the majority.", "By our own rule, a cell is partly crystallised if its cations' strongest Bragg peak is over half a perfect crystal's. Glassy ones have 0.15 to 0.4 of it, and some lie between.", "The hybrid's gaps of these glasses can miss those of real films by about 2 eV either way. Silica's is 9.9 eV against a measured 8.9 (Afanas'ev and Stesmans, 2000)."], "this_stack": {"electron_barrier_ev": 2.641, "hole_barrier_ev": 2.773, "r2scan_gap_at_one_k_point_ev": 1.322}, "mean_of_all_stacks": {"electron_barrier_ev": 2.486, "hole_barrier_ev": 2.929, "percent_with_a_gap": 100.0}, "partly_crystallised": false, "strongest_bragg_peak_of_the_cations": 0.261, "mean_atom_of_the_channel_faces": {"bonds_to_insulator_anions": 2.0, "bonds_to_insulator_cations": 0.0, "bonds_along_the_face": 0.0, "share_with_under_four_bonds": 0.0}, "largest_force_left_ev_angstrom": 0.325, "quench_ps": 13.8, "structure_from_learned_potential": {"lattice_angstrom": [[11.229, 0.0, 0.0], [0.0, 11.229, 0.0], [0.0, 0.0, 31.152]], "sites_fractional": [["Ge", 0.9944, 0.9803, 0.4479], ["Ge", 0.2693, 0.2867, 0.4505], ["Ge", 0.0041, 0.4817, 0.4528], ["Ge", 0.2627, 0.7746, 0.4454], ["Ge", 0.4914, 0.9757, 0.4503], ["Ge", 0.7822, 0.2736, 0.4505], ["Ge", 0.4934, 0.482, 0.448], ["Ge", 0.7785, 0.7773, 0.4518], ["Ge", 0.3752, 0.127, 0.4098], ["Ge", 0.3771, 0.624, 0.4055], ["Ge", 0.8786, 0.1237, 0.4055], ["Ge", 0.8817, 0.6233, 0.4095], ["Si", 0.1338, 0.3831, 0.4019], ["Si", 0.1294, 0.8809, 0.3999], ["Si", 0.634, 0.374, 0.4051], ["Si", 0.6344, 0.8762, 0.4046], ["Si", 0.2536, 0.0071, 0.3607], ["Si", 0.2527, 0.5058, 0.3596], ["Si", 0.7512, 0.003, 0.3609], ["Si", 0.7526, 0.5027, 0.3625], ["Ge", 0.0051, 0.2517, 0.3612], ["Ge", 0.0016, 0.7491, 0.361], ["Ge", 0.5038, 0.2494, 0.3626], ["Ge", 0.5049, 0.7514, 0.3615], ["Ge", 0.1264, 0.1236, 0.3154], ["Ge", 0.3736, 0.3764, 0.3154], ["Ge", 0.1264, 0.6236, 0.3154], ["Ge", 0.3736, 0.8764, 0.3154], ["Ge", 0.6264, 0.1236, 0.3154], ["Ge", 0.8736, 0.3764, 0.3154], ["Ge", 0.6264, 0.6236, 0.3154], ["Ge", 0.8736, 0.8764, 0.3154], ["Ge", 0.0014, 0.9986, 0.2693], ["Ge", 0.2486, 0.2514, 0.2693], ["Ge", 0.0014, 0.4986, 0.2693], ["Ge", 0.2486, 0.7514, 0.2693], ["Ge", 0.5014, 0.9986, 0.2693], ["Ge", 0.7486, 0.2514, 0.2693], ["Ge", 0.5014, 0.4986, 0.2693], ["Ge", 0.7486, 0.7514, 0.2693], ["Ge", 0.3736, 0.1236, 0.2243], ["Ge", 0.3736, 0.6236, 0.2243], ["Ge", 0.8736, 0.1236, 0.2243], ["Ge", 0.8736, 0.6236, 0.2243], ["Si", 0.1264, 0.3764, 0.2243], ["Si", 0.1264, 0.8764, 0.2243], ["Si", 0.6264, 0.3764, 0.2243], ["Si", 0.6264, 0.8764, 0.2243], ["Si", 0.2486, 0.9986, 0.1802], ["Si", 0.2486, 0.4986, 0.1802], ["Si", 0.7486, 0.9986, 0.1802], ["Si", 0.7486, 0.4986, 0.1802], ["Ge", 0.0014, 0.2514, 0.1802], ["Ge", 0.0014, 0.7514, 0.1802], ["Ge", 0.5014, 0.2514, 0.1802], ["Ge", 0.5014, 0.7514, 0.1802], ["Ge", 0.1264, 0.1236, 0.1352], ["Ge", 0.3736, 0.3764, 0.1352], ["Ge", 0.1264, 0.6236, 0.1352], ["Ge", 0.3736, 0.8764, 0.1352], ["Ge", 0.6264, 0.1236, 0.1352], ["Ge", 0.8736, 0.3764, 0.1352], ["Ge", 0.6264, 0.6236, 0.1352], ["Ge", 0.8736, 0.8764, 0.1352], ["Ge", 0.001, 0.9976, 0.0883], ["Ge", 0.2484, 0.2518, 0.0877], ["Ge", 0.9893, 0.5104, 0.0901], ["Ge", 0.2551, 0.7452, 0.0883], ["Ge", 0.4983, 0.0031, 0.086], ["Ge", 0.747, 0.2515, 0.0917], ["Ge", 0.499, 0.5008, 0.0866], ["Ge", 0.7441, 0.7581, 0.0853], ["Ge", 0.3645, 0.1228, 0.0386], ["Ge", 0.3728, 0.62, 0.0369], ["Ge", 0.8627, 0.1208, 0.0468], ["Ge", 0.8638, 0.6276, 0.0391], ["Si", 0.1198, 0.3882, 0.0502], ["Si", 0.1316, 0.8723, 0.046], ["Si", 0.629, 0.3734, 0.0462], ["Si", 0.6274, 0.8882, 0.0377], ["Si", 0.2544, 0.9735, 0.9968], ["Si", 0.2166, 0.5068, 0.9987], ["Si", 0.7311, 0.037, 0.9939], ["Si", 0.7625, 0.4717, 0.9991], ["Ge", 0.9758, 0.2741, 0.0102], ["Ge", 0.0265, 0.7341, 0.999], ["Ge", 0.5156, 0.2417, 0.9987], ["Ge", 0.4788, 0.7802, 0.9932], ["Hf", 0.4038, 0.1667, 0.8621], ["O", 0.2895, 0.6362, 0.655], ["O", 0.5158, 0.2928, 0.5705], ["O", 0.3493, 0.8746, 0.978], ["Hf", 0.0876, 0.8709, 0.7345], ["Hf", 0.3843, 0.0132, 0.7698], ["Hf", 0.633, 0.3678, 0.9125], ["O", 0.5434, 0.9844, 0.5034], ["O", 0.0072, 0.1819, 0.794], ["Hf", 0.5865, 0.5088, 0.7044], ["O", 0.7501, 0.4985, 0.7333], ["O", 0.9331, 0.9534, 0.749], ["O", 0.3924, 0.164, 0.6467], ["O", 0.072, 0.5301, 0.7153], ["O", 0.8302, 0.0135, 0.5631], ["O", 0.4549, 0.7357, 0.542], ["O", 0.5943, 0.3231, 0.7834], ["Hf", 0.8875, 0.606, 0.7195], ["Hf", 0.4162, 0.9127, 0.5408], ["Hf", 0.1753, 0.1995, 0.7692], ["O", 0.3766, 0.9973, 0.8879], ["O", 0.2688, 0.8091, 0.577], ["O", 0.0669, 0.0373, 0.4923], ["O", 0.9162, 0.5133, 0.7976], ["O", 0.1401, 0.4745, 0.89], ["O", 0.554, 0.5396, 0.7782], ["O", 0.2412, 0.401, 0.9647], ["O", 0.0205, 0.0518, 0.8731], ["O", 0.136, 0.3827, 0.7903], ["Hf", 0.9111, 0.031, 0.8129], ["O", 0.9952, 0.2913, 0.8795], ["O", 0.1388, 0.6377, 0.8329], ["O", 0.7946, 0.1005, 0.8558], ["O", 0.0876, 0.6806, 0.613], ["O", 0.3521, 0.2461, 0.7574], ["O", 0.5732, 0.5533, 0.4883], ["O", 0.4715, 0.762, 0.8415], ["O", 0.6645, 0.7908, 0.5797], ["O", 0.9208, 0.8641, 0.8285], ["O", 0.8919, 0.8772, 0.473], ["Hf", 0.4296, 0.3958, 0.7819], ["O", 0.0575, 0.8719, 0.6747], ["O", 0.3179, 0.5463, 0.7913], ["O", 0.4714, 0.0059, 0.5928], ["O", 0.515, 0.7664, 0.9384], ["Hf", 0.1424, 0.1193, 0.5409], ["O", 0.5034, 0.0862, 0.8116], ["O", 0.6538, 0.8598, 0.7711], ["O", 0.2467, 0.197, 0.8983], ["O", 0.1456, 0.0409, 0.5978], ["Hf", 0.8871, 0.5844, 0.5988], ["O", 0.6879, 0.4944, 0.9564], ["O", 0.7591, 0.2881, 0.5962], ["O", 0.4844, 0.786, 0.6418], ["Hf", 0.2793, 0.5219, 0.8552], ["O", 0.0306, 0.4617, 0.5959], ["O", 0.4147, 0.4365, 0.7178], ["O", 0.2721, 0.1084, 0.8198], ["O", 0.8924, 0.3775, 0.4677], ["Hf", 0.6211, 0.4009, 0.6034], ["O", 0.8018, 0.3132, 0.8135], ["O", 0.9949, 0.7116, 0.7623], ["O", 0.8478, 0.7561, 0.6155], ["O", 0.1322, 0.6107, 0.9745], ["Hf", 0.1348, 0.8765, 0.6173], ["Hf", 0.1078, 0.6822, 0.9058], ["Hf", 0.8428, 0.8384, 0.5557], ["Hf", 0.8357, 0.1879, 0.5544], ["O", 0.5716, 0.3735, 0.6624], ["O", 0.0202, 0.2212, 0.9575], ["O", 0.7983, 0.7598, 0.704], ["Hf", 0.9758, 0.3485, 0.8205], ["O", 0.3099, 0.6429, 0.8992], ["O", 0.025, 0.7928, 0.9473], ["Hf", 0.5505, 0.727, 0.7858], ["O", 0.1728, 0.2301, 0.708], ["O", 0.1969, 0.0067, 0.7528], ["O", 0.6641, 0.5913, 0.6535], ["O", 0.1802, 0.2704, 0.4965], ["O", 0.078, 0.5088, 0.5028], ["O", 0.6435, 0.468, 0.8611], ["O", 0.4927, 0.3102, 0.9488], ["O", 0.2414, 0.2645, 0.5744], ["Hf", 0.6123, 0.6447, 0.5408], ["Hf", 0.3637, 0.7492, 0.6992], ["O", 0.2019, 0.8376, 0.8875], ["O", 0.7332, 0.6616, 0.8092], ["Hf", 0.1469, 0.5835, 0.7709], ["Hf", 0.6653, 0.1803, 0.8154], ["Hf", 0.3948, 0.178, 0.5824], ["O", 0.1796, 0.0216, 0.9562], ["O", 0.2396, 0.554, 0.5636], ["Hf", 0.1231, 0.5342, 0.652], ["O", 0.2392, 0.4029, 0.6505], ["O", 0.178, 0.7372, 0.4898], ["Hf", 0.7555, 0.9284, 0.7301], ["O", 0.385, 0.3828, 0.4702], ["O", 0.3704, 0.8756, 0.4695], ["O", 0.7577, 0.0734, 0.7737], ["O", 0.2114, 0.7256, 0.7357], ["O", 0.9293, 0.6626, 0.5419], ["O", 0.9229, 0.5525, 0.6609], ["O", 0.8822, 0.3926, 0.9912], ["Hf", 0.4652, 0.9839, 0.6591], ["O", 0.7746, 0.2736, 0.9204], ["O", 0.7484, 0.2104, 0.5001], ["O", 0.3077, 0.902, 0.6703], ["Hf", 0.3944, 0.8084, 0.8944], ["Hf", 0.9053, 0.6921, 0.825], ["Hf", 0.1847, 0.0153, 0.8932], ["O", 0.0306, 0.8531, 0.5631], ["Hf", 0.6746, 0.7662, 0.6451], ["Hf", 0.7131, 0.4742, 0.8035], ["O", 0.6186, 0.1229, 0.9841], ["Hf", 0.1383, 0.3172, 0.921], ["O", 0.5208, 0.6785, 0.7176], ["O", 0.949, 0.6477, 0.883], ["O", 0.318, 0.067, 0.5335], ["Hf", 0.8867, 0.1466, 0.9107], ["O", 0.6495, 0.9358, 0.675], ["O", 0.4108, 0.8401, 0.7598], ["O", 0.8177, 0.027, 0.9526], ["Hf", 0.1066, 0.6879, 0.5444], ["O", 0.7291, 0.7533, 0.5049], ["O", 0.4638, 0.0562, 0.7173], ["O", 0.7345, 0.5292, 0.5713], ["O", 0.5061, 0.5471, 0.5851], ["Hf", 0.1376, 0.3944, 0.5503], ["O", 0.0064, 0.2442, 0.5509], ["O", 0.3689, 0.3615, 0.8448], ["Hf", 0.3267, 0.293, 0.6878], ["O", 0.5718, 0.2267, 0.8706], ["Hf", 0.3661, 0.6535, 0.5946]]}, "structure_after_r2scan": {"lattice_angstrom": [[11.229, 0.0, 0.0], [0.0, 11.229, 0.0], [0.0, 0.0, 31.152]], "sites_fractional": [["Ge", 0.9872, 0.9775, 0.4465], ["Ge", 0.2675, 0.2883, 0.449], ["Ge", 0.9928, 0.4756, 0.4489], ["Ge", 0.2626, 0.7769, 0.4472], ["Ge", 0.4876, 0.9786, 0.4504], ["Ge", 0.7737, 0.2706, 0.4476], ["Ge", 0.4897, 0.4832, 0.4487], ["Ge", 0.7692, 0.7765, 0.449], ["Ge", 0.3717, 0.1267, 0.4099], ["Ge", 0.3743, 0.6258, 0.4069], ["Ge", 0.8739, 0.1218, 0.4044], ["Ge", 0.8763, 0.6236, 0.4085], ["Si", 0.131, 0.3819, 0.4011], ["Si", 0.1277, 0.8785, 0.4013], ["Si", 0.6288, 0.3767, 0.405], ["Si", 0.6277, 0.879, 0.4037], ["Si", 0.2512, 0.005, 0.3607], ["Si", 0.252, 0.5058, 0.3594], ["Si", 0.7488, 0.0016, 0.3596], ["Si", 0.7502, 0.5013, 0.3615], ["Ge", 0.0036, 0.2496, 0.3603], ["Ge", 0.001, 0.7485, 0.3606], ["Ge", 0.5016, 0.2492, 0.3621], ["Ge", 0.5023, 0.7499, 0.3609], ["Ge", 0.1264, 0.1236, 0.3154], ["Ge", 0.3736, 0.3764, 0.3154], ["Ge", 0.1264, 0.6236, 0.3154], ["Ge", 0.3736, 0.8764, 0.3154], ["Ge", 0.6264, 0.1236, 0.3154], ["Ge", 0.8736, 0.3764, 0.3154], ["Ge", 0.6264, 0.6236, 0.3154], ["Ge", 0.8736, 0.8764, 0.3154], ["Ge", 0.0014, 0.9986, 0.2693], ["Ge", 0.2486, 0.2514, 0.2693], ["Ge", 0.0014, 0.4986, 0.2693], ["Ge", 0.2486, 0.7514, 0.2693], ["Ge", 0.5014, 0.9986, 0.2693], ["Ge", 0.7486, 0.2514, 0.2693], ["Ge", 0.5014, 0.4986, 0.2693], ["Ge", 0.7486, 0.7514, 0.2693], ["Ge", 0.3736, 0.1236, 0.2243], ["Ge", 0.3736, 0.6236, 0.2243], ["Ge", 0.8736, 0.1236, 0.2243], ["Ge", 0.8736, 0.6236, 0.2243], ["Si", 0.1264, 0.3764, 0.2243], ["Si", 0.1264, 0.8764, 0.2243], ["Si", 0.6264, 0.3764, 0.2243], ["Si", 0.6264, 0.8764, 0.2243], ["Si", 0.2486, 0.9986, 0.1802], ["Si", 0.2486, 0.4986, 0.1802], ["Si", 0.7486, 0.9986, 0.1802], ["Si", 0.7486, 0.4986, 0.1802], ["Ge", 0.0014, 0.2514, 0.1802], ["Ge", 0.0014, 0.7514, 0.1802], ["Ge", 0.5014, 0.2514, 0.1802], ["Ge", 0.5014, 0.7514, 0.1802], ["Ge", 0.1264, 0.1236, 0.1352], ["Ge", 0.3736, 0.3764, 0.1352], ["Ge", 0.1264, 0.6236, 0.1352], ["Ge", 0.3736, 0.8764, 0.1352], ["Ge", 0.6264, 0.1236, 0.1352], ["Ge", 0.8736, 0.3764, 0.1352], ["Ge", 0.6264, 0.6236, 0.1352], ["Ge", 0.8736, 0.8764, 0.1352], ["Ge", 0.0013, 0.9951, 0.0899], ["Ge", 0.2496, 0.2509, 0.0897], ["Ge", 0.9909, 0.5079, 0.0903], ["Ge", 0.2565, 0.7413, 0.089], ["Ge", 0.4997, 0.0006, 0.0863], ["Ge", 0.7494, 0.2493, 0.0926], ["Ge", 0.5005, 0.4993, 0.0877], ["Ge", 0.7471, 0.7544, 0.0858], ["Ge", 0.3658, 0.1259, 0.0407], ["Ge", 0.3713, 0.6115, 0.0372], ["Ge", 0.8641, 0.116, 0.048], ["Ge", 0.8665, 0.6234, 0.0385], ["Si", 0.1193, 0.3808, 0.0515], ["Si", 0.1293, 0.8676, 0.0483], ["Si", 0.6316, 0.3726, 0.0479], ["Si", 0.6272, 0.8803, 0.0382], ["Si", 0.2563, 0.9726, 0.0034], ["Si", 0.2161, 0.4945, 0.9997], ["Si", 0.7295, 0.0316, 0.9972], ["Si", 0.7657, 0.4648, 0.0001], ["Ge", 0.9776, 0.2665, 0.0119], ["Ge", 0.0324, 0.7281, 0.9999], ["Ge", 0.5197, 0.2407, 0.002], ["Ge", 0.4749, 0.7721, 0.9953], ["Hf", 0.4013, 0.1472, 0.8594], ["O", 0.3058, 0.6613, 0.655], ["O", 0.4903, 0.3044, 0.5665], ["O", 0.3562, 0.8788, 0.9878], ["Hf", 0.0768, 0.8852, 0.7308], ["Hf", 0.4043, 0.0251, 0.76], ["Hf", 0.6337, 0.3594, 0.9135], ["O", 0.5423, 0.9951, 0.5027], ["O", 0.0114, 0.1734, 0.7955], ["Hf", 0.5957, 0.5195, 0.7033], ["O", 0.757, 0.506, 0.7329], ["O", 0.9247, 0.9706, 0.7433], ["O", 0.4023, 0.1834, 0.65], ["O", 0.13, 0.518, 0.7116], ["O", 0.8296, 0.013, 0.5586], ["O", 0.4443, 0.7455, 0.5419], ["O", 0.6018, 0.3169, 0.7847], ["Hf", 0.8612, 0.6371, 0.7101], ["Hf", 0.421, 0.9275, 0.5441], ["Hf", 0.1776, 0.1944, 0.7684], ["O", 0.3676, 0.9787, 0.885], ["O", 0.2906, 0.8495, 0.5873], ["O", 0.0583, 0.0388, 0.4905], ["O", 0.9113, 0.499, 0.8074], ["O", 0.126, 0.4624, 0.8906], ["O", 0.561, 0.5351, 0.7763], ["O", 0.2383, 0.3906, 0.9648], ["O", 0.0223, 0.0362, 0.877], ["O", 0.1489, 0.3613, 0.8029], ["Hf", 0.9166, 0.0249, 0.8121], ["O", 0.9899, 0.2742, 0.8832], ["O", 0.1203, 0.6227, 0.8247], ["O", 0.7971, 0.0816, 0.8581], ["O", 0.1331, 0.6881, 0.6023], ["O", 0.3648, 0.2342, 0.7495], ["O", 0.5605, 0.5473, 0.4929], ["O", 0.4918, 0.752, 0.8409], ["O", 0.6673, 0.7971, 0.5774], ["O", 0.9633, 0.8571, 0.8166], ["O", 0.8844, 0.8731, 0.4729], ["Hf", 0.4406, 0.3879, 0.7784], ["O", 0.0801, 0.8738, 0.6697], ["O", 0.318, 0.5375, 0.786], ["O", 0.4825, 0.0284, 0.5931], ["O", 0.49, 0.7493, 0.9395], ["Hf", 0.1343, 0.1235, 0.5378], ["O", 0.512, 0.0787, 0.8102], ["O", 0.6715, 0.8604, 0.7695], ["O", 0.2427, 0.181, 0.8959], ["O", 0.1136, 0.0455, 0.5932], ["Hf", 0.8703, 0.5902, 0.6014], ["O", 0.6934, 0.4851, 0.9568], ["O", 0.7422, 0.285, 0.5907], ["O", 0.5102, 0.8305, 0.6512], ["Hf", 0.2546, 0.4891, 0.845], ["O", 0.0252, 0.486, 0.591], ["O", 0.4287, 0.4345, 0.7144], ["O", 0.2889, 0.1052, 0.8114], ["O", 0.8848, 0.3718, 0.466], ["Hf", 0.609, 0.4027, 0.5964], ["O", 0.8046, 0.3024, 0.8174], ["O", 0.9917, 0.699, 0.7513], ["O", 0.8612, 0.7708, 0.6116], ["O", 0.1337, 0.6003, 0.9766], ["Hf", 0.1202, 0.8781, 0.6075], ["Hf", 0.1087, 0.6642, 0.9052], ["Hf", 0.8391, 0.8401, 0.5478], ["Hf", 0.8286, 0.1871, 0.5506], ["O", 0.5943, 0.398, 0.6574], ["O", 0.0227, 0.2105, 0.9599], ["O", 0.7969, 0.799, 0.7002], ["Hf", 0.9785, 0.3384, 0.8251], ["O", 0.303, 0.6193, 0.8863], ["O", 0.0339, 0.7815, 0.9479], ["Hf", 0.5697, 0.7271, 0.7854], ["O", 0.1673, 0.2542, 0.7092], ["O", 0.1851, 0.0158, 0.7486], ["O", 0.7156, 0.6184, 0.659], ["O", 0.1804, 0.2741, 0.4961], ["O", 0.0625, 0.5059, 0.4996], ["O", 0.6509, 0.4598, 0.8617], ["O", 0.4962, 0.3107, 0.9526], ["O", 0.224, 0.2619, 0.5763], ["Hf", 0.5996, 0.6524, 0.5417], ["Hf", 0.3845, 0.7812, 0.6996], ["O", 0.2019, 0.8186, 0.8895], ["O", 0.7451, 0.6597, 0.8063], ["Hf", 0.1662, 0.6119, 0.7615], ["Hf", 0.6682, 0.1763, 0.8203], ["Hf", 0.3824, 0.1855, 0.5845], ["O", 0.1825, 0.0146, 0.9615], ["O", 0.2389, 0.5453, 0.5548], ["Hf", 0.142, 0.5504, 0.6496], ["O", 0.2491, 0.4169, 0.6412], ["O", 0.1813, 0.7352, 0.4923], ["Hf", 0.7397, 0.9663, 0.7287], ["O", 0.3834, 0.3804, 0.4694], ["O", 0.3665, 0.8817, 0.471], ["O", 0.7643, 0.0827, 0.7776], ["O", 0.2226, 0.7595, 0.7349], ["O", 0.9067, 0.6535, 0.5423], ["O", 0.9556, 0.5838, 0.6609], ["O", 0.884, 0.3841, 0.993], ["Hf", 0.5065, 0.016, 0.6606], ["O", 0.7702, 0.2581, 0.9224], ["O", 0.7386, 0.2083, 0.4974], ["O", 0.3617, 0.9604, 0.6931], ["Hf", 0.3903, 0.7829, 0.8891], ["Hf", 0.9235, 0.683, 0.8211], ["Hf", 0.1826, 0.9954, 0.8994], ["O", 0.0262, 0.84, 0.5532], ["Hf", 0.6944, 0.7988, 0.6429], ["Hf", 0.7217, 0.4677, 0.8046], ["O", 0.619, 0.1195, 0.9877], ["Hf", 0.1372, 0.3025, 0.9215], ["O", 0.5267, 0.6827, 0.7171], ["O", 0.9499, 0.6591, 0.8817], ["O", 0.3118, 0.071, 0.5364], ["Hf", 0.8844, 0.1315, 0.9124], ["O", 0.6893, 0.9744, 0.6619], ["O", 0.4294, 0.8486, 0.7625], ["O", 0.8147, 0.016, 0.9559], ["Hf", 0.0857, 0.6648, 0.5379], ["O", 0.7153, 0.7522, 0.5016], ["O", 0.5571, 0.0529, 0.7228], ["O", 0.7193, 0.5341, 0.5727], ["O", 0.495, 0.566, 0.5896], ["Hf", 0.1296, 0.3928, 0.5488], ["O", 0.9964, 0.2503, 0.5481], ["O", 0.373, 0.3499, 0.8393], ["Hf", 0.3185, 0.3102, 0.686], ["O", 0.565, 0.2161, 0.8737], ["Hf", 0.3413, 0.6622, 0.5891]]}, "definitions": "The barrier for holes is the channel's valence edge less the insulator's, and that for electrons is the insulator's conduction edge less the channel's. By our own rule, the glass's valence edge passes over one filled level for every 20 anions, which in oxides usually puts it 0.2 to 0.7 eV under the highest, and with nitrogen can put it further. Its conduction edge passes over up to as many empty levels that are spread over fewer than ten atoms.", "run_times": ["r²SCAN and HSE06 on the channel's crystal in our DFT code (8 atoms): 227 s on 16 vCPUs (AMD EPYC).", "melt, quench and vibrations of the glass with PET-MAD, 6 runs (99 atoms): 858 to 1,550 s each on 4 vCPUs (AMD EPYC, Intel Xeon).", "r²SCAN relaxation of the glass in our DFT code, 6 runs (99 atoms): 121 to 575 s each on 16 vCPUs (AMD EPYC, Intel Xeon).", "levels of the glass in our DFT code, once with HSE06 and twice with dielectric-dependent PBE0, 6 runs (99 atoms): 457 to 883 s each on 16 vCPUs (AMD EPYC, Intel Xeon).", "melt and quench of the insulator on the channel with PET-MAD, 10 runs (221 atoms): 556 to 1,309 s each on 16 vCPUs (AMD EPYC, Intel Xeon).", "r²SCAN relaxation of the stack in our DFT code, 10 runs (221 atoms): 280 to 416 s each on 16 vCPUs (AMD EPYC, Intel Xeon)."]}